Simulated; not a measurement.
{"formula": "Cs8As2Te", "space_group": "Immm", "property": "refractive index and optical absorption", "method": {"name": "r²SCAN+rVV10 by independent particles, moved to HSE06's gap, without excitons, local fields, phonons or spin–orbit coupling", "program": "dft", "known_error": "In our tests on 54 crystals with direct gaps over 1.2 eV, it missed the refractive index measured below the gap by 3% on average, while Abbe numbers were about a quarter too high, and absorption near the edge was often only half the measured."}, "notes": ["If p, d or f levels of Te form a band edge, spin–orbit coupling mixes them, which can brighten a weak or forbidden transition, though not one that parity forbids, and can shrink the spread between polarisations.", "The remaining notes are on the crystal's structure and ground state.", "Without spin–orbit coupling, a narrow gap in r²SCAN+rVV10 of a compound of Sb, Te, Hg or Tl can be too wide as well as too narrow."], "caution": "Some of these results are doubtful; see the notes after them.", "structure": {"cell": {"a": 5.966, "b": 9.212, "c": 18.037}, "sites": [["Cs", "4g", 0, 0.2923, 0], ["Cs", "4i", 0, 0, 0.1663], ["Cs", "8l", 0, 0.2252, 0.3413], ["As", "4j", 0.5, 0, 0.3173], ["Te", "2b", 0, 0.5, 0.5]], "relaxed_in": "r²SCAN+rVV10", "starting_structure": "a calculated one from the Alexandria database"}, "values": {"refractive_index_at_long_wavelengths": 2.48, "electronic_permittivity": 6.13, "refractive_index_at_589_nm": 2.83, "refractive_index_at_589_nm_by_polarisation": {"along a": 2.85, "along b": 2.67, "along c": 3.05}, "birefringence_at_long_wavelengths": 0.065, "birefringence_at_589_nm": 0.373, "abbe_number": null, "onset_of_direct_absorption_at_1_per_μm_eV": 1.5, "onset_above_band_gap_eV": 0.52, "onset_of_direct_absorption_at_10_per_μm_eV": 1.98, "direct_absorption_at_589_nm_per_μm": 13, "efficiency_of_an_ideal_solar_cell_0.5_μm_thick_by_direct_absorption_percent": 19.4}, "ground_state": {"method": "r²SCAN+rVV10", "program": "dft", "energy_above_hull_meV_per_atom": 0, "magnetic_order": "none"}, "notes_on_the_results": {"notes": ["Every transition is moved up by 0.41 eV, which makes the least direct gap 1.23 eV, as in HSE06. The band gap in HSE06 is 0.97 eV, and without phonons nothing is absorbed between the two.", "The transition across r²SCAN+rVV10's least direct gap, at Γ, is forbidden or nearly so: its Kane energy 2|p|²/m is under 0.01 eV. The first transition at that point whose mean Kane energy is 1 eV or more lies 0.32 eV higher.", "Some polarisation reaches 1 per μm at 1.37 eV, and at 1.54 eV all of them do, a spread of 0.17 eV. By axis, it is first reached at 1.37 eV along a, 1.51 eV along b and 1.54 eV along c.", "Up to 8 eV, the mean ε₂, smoothed by 0.1 eV, has peaks of 3.2 at 2.1 eV, 8.1 at 3.1 eV and 4.7 at 5.0 eV.", "Light of 589 nm lies above the direct gap, so the index there is the real part of a complex one, which we haven't tested and which can change fast with the wavelength. The mean index rises by 0.2690 from 656 to 486 nm, for an Abbe number of 6.8, which doesn't count, since the crystal absorbs at or near those wavelengths.", "Sunlight (AM1.5G) offers 49.7 mA/cm² above the band gap of 0.97 eV, of which a film 500 nm thick on a mirror, with no reflection at its front, absorbs 31.3 by direct transitions. With only the radiative loss of a perfect absorber with that gap, a film's efficiency would be 19.4%.", "The onsets share the error of HSE06's gap. In our tests on 27 semiconductors to which it gave under 1 eV, HSE06 missed the measured gap by 0.2 eV on average."]}, "run_times": {"this_property": ["HSE06 single point with band energies (11 atoms, 45 k-points, bands at 6 k-points): 14 s on 32 vCPUs (AMD EPYC).", "r²SCAN+rVV10 single point with independent-particle optics (11 atoms, 64 k-points, 32-point k-mesh for the optics, 141 bands, k·p interpolation between the k-points): 57 s on 4 vCPUs (AMD EPYC).", "r²SCAN+rVV10 single point with independent-particle optics (11 atoms, 64 k-points, 1 k-point for the optics, 21 empty bands): 34 s on 4 vCPUs (AMD EPYC).", "Together these used 14 vCPU-minutes."]}}